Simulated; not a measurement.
{"formula": "NaCeTe2", "space_group": "R-3m", "property": "electric field gradients and quadrupole couplings", "method": {"name": "r²SCAN+rVV10", "program": "dft", "known_error": "In our tests on 74 crystals, none a known magnet or with a U, 83 quadrupole couplings lay typically 10% from the measured ones, but small ones can be far off, and in four salts with nearly degenerate d orbitals Fe's Mössbauer splittings were mostly 1.6 to 3 times too large."}, "notes": ["The gradients are for atoms at rest. Vzz is the tensor's principal value of largest size. A coupling is the size of eQVzz/h, for the isotope's tabulated quadrupole moment Q (Stone, IAEA, INDC(NDS)-0833, 2021).", "Spin–orbit coupling is left out, which can move the gradients at and beside Ce and Te. In our tests it moved some heavy elements' by next to nothing, and Bi's in Bi₂Se₃ by over half.", "The gradients are those of the magnetic state, whose order, uneven filling of the orbitals or slight distortion can give a site a gradient or an asymmetry that the structure's symmetry forbids. Where it makes a site's atoms differ, the largest is given. An NQR line leaves out the hyperfine field of that order, which would split it.", "The remaining notes are on the crystal's structure and ground state.", "r²SCAN leaves the 4f electron of trivalent Ce at the Fermi level, which can make an insulator a metal. A partly filled 4f shell has several states in r²SCAN, and a calculation can end in one that is up to 0.1 eV per atom above the lowest.", "r²SCAN+rVV10 can choose the wrong magnetic order, or give one to a crystal that really has none."], "caution": "The crystal's structure or ground state is in some doubt; see the notes after the results.", "values": {"sites": {"Na": {"Vzz_1e21_V_per_m2": -0.011, "asymmetry": 0.02, "Vzz_axis": "along c", "isotope": "23Na", "quadrupole_coupling_size_MHz": 0.028, "highest_NQR_line_MHz": 0.014}, "Ce": {"Vzz_1e21_V_per_m2": null}, "Te": {"Vzz_1e21_V_per_m2": -0.27, "asymmetry": 0.11}}}, "structure": {"cell": {"a": 4.578, "c": 22.165}, "sites": [["Na", "3a", 0, 0, 0], ["Ce", "3b", 0, 0, 0.5], ["Te", "6c", 0, 0, 0.2478]], "relaxed_in": "r²SCAN+rVV10", "starting_structure": "a calculated one from the Open Quantum Materials Database"}, "ground_state": {"method": "r²SCAN+rVV10", "program": "dft", "energy_above_hull_meV_per_atom": 0, "magnetic_order": "antiferromagnetic", "kind_of_order_is_decided_in_this_method": false}, "notes_on_the_results": {"notes": ["In 10²¹ V/m², Vzz comes out as +1.15 (asymmetry 0.07) at Ce. That isn't given as a value, since the f shell may be partly filled, and this calculation can't be relied on for which of its orbitals are filled.", "The remaining notes are on the crystal's structure and ground state.", "The magnetic order is undecided, since the states that were compared may fill their orbitals differently.", "Beside the open 4f shell of trivalent Ce, the gap in r²SCAN+rVV10 usually opens at the 4f levels, and one of this size was typically a third of HSE06's in our tests."]}, "run_times": {"this_property": ["r²SCAN+rVV10 single point with electric field gradients (8 atoms, 128 k-points, spin-polarised): 27 s on 16 vCPUs (Intel Xeon)."]}}